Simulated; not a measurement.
{"formula": "HgZn2S3", "space_group": "Fdd2", "property": "point defect", "of": {"defect": "Li on Hg's site"}, "method": {"name": "HSE06 supercell at one k-point, with the atoms held where r²SCAN left them after a search in PBEsol, and corrected for its size", "program": "VASP 6.6.1, with our DFT code for the band gap and the permittivities, and pydefect 0.10.1 for the correction"}, "notes": ["Charges from +1 to −1 were calculated, in a supercell of 72 atoms whose images lie 11.1 Å apart. There, at one mean-value k-point, away from Γ, VASP relaxed ten defect structures with PBEsol, and then, with r²SCAN, the best at each charge that the defect held. A relaxation stops, often at its first step in the second functional, once it is predicted to gain under 4 meV more in the first or 8 meV in the second, and that gain is counted. One that runs out of steps may have up to 50 meV left. The size correction (after Kumagai and Oba) uses a static permittivity of 11.5 to 12.2 by axis.", "This Li has no valence electron left to give once the defect's charge is −1, so at +1 the further holes are on the host's atoms. Only the nearest neighbours are listed, so longer bonds may be left out.", "The remaining notes are on the crystal's structure and ground state.", "The gap in r²SCAN is typically 20 to 30% too narrow, by our tests."], "values": {"host_band_gap_eV": 2.11, "stable_charges": [1, -1], "transition_levels": [{"charges": "+1/-1", "above_valence_band_eV": 0.24, "below_conduction_band_eV": 1.86}]}, "structure": {"cell": {"a": 7.88, "b": 23.652, "c": 11.056}, "sites": [["Hg", "16b", 0.0033, 0.1707, 0], ["Zn", "8a", 0, 0, 0.4993], ["Zn", "8a", 0, 0, 0.9994], ["Zn", "16b", 0.0003, 0.165, 0.4996], ["S", "16b", 0.0012, 0.2584, 0.1338], ["S", "16b", 0.0161, 0.4207, 0.6224], ["S", "16b", 0.0174, 0.0824, 0.617]], "relaxed_in": "r²SCAN", "starting_structure": "a calculated one from the Alexandria database"}, "ground_state": {"method": "r²SCAN", "program": "our DFT code", "energy_above_hull_meV_per_atom": 21, "magnetic_order": "none"}, "notes_on_the_results": {"notes": ["VASP then ran HSE06 on two of the defect's structures and on the perfect cell, with the atoms held. Those are the states that were stable in r²SCAN or might become so, and the hybrid hasn't tested any other charge. The valence-band top is the perfect cell's highest level, moved by r²SCAN's step from its k-point to the true top, and the gap of 2.1 eV is HSE06's by our DFT code. These values leave out spin–orbit coupling, which hardly changes the ground state's gap.", "As the Fermi level rises through the gap, the defect's charge goes from +1 to −1. (+1/−1) lies 0.24 eV above the valence-band top and 1.86 eV below the conduction-band bottom. It takes more than one electron at once (negative U), and there the charge 0 lies 0.19 eV higher by a hydrogen-like estimate.", "Counting from the valence-band top, the study from r²SCAN's energies, in the same gap, has (+1/−1) at 0.14 eV.", "At a charge of −1, it has 4 S at 2.41 to 2.45 Å, where Hg had 4 S at 2.55 Å. At a charge of +1, it has 4 S at 2.31 to 2.42 Å, where Hg had 4 S at 2.55 Å, and lies 0.4 Å off the site, and 2 S atoms have moved 1.0 to 1.1 Å off their sites, and two S have formed a bond of 2.13 Å."], "on_the_method": {"known_error": "Only two deep acceptors' levels were checked, which were 0.06 and 0.13 eV deeper than measured."}}, "run_times": {"this_property": ["Our DFT code, r²SCAN single point (24 atoms, 25 k-points): 24 s on 4 vCPUs (AMD EPYC).", "Our DFT code, HSE06 single point (24 atoms, 32 k-points): 2.3 min on 32 vCPUs (AMD EPYC).", "Our DFT code, r²SCAN single point with band energies (24 atoms, 48 k-points, bands at 4 k-points): 37 s on 4 vCPUs (AMD EPYC).", "Our DFT code, r²SCAN DFPT Γ-point phonons, permittivity and Born charges with their ground state (24 atoms, 48 k-points, further k-points of its own for the field's response): 6.1 min on 16 vCPUs (AMD EPYC).", "pydefect, finite-size charge corrections, 11 runs: 2 to 3 s each on 4 vCPUs (AMD EPYC), summing to 28 s.", "Its runs, timed or not, include those on the perfect crystal, and the semilocal search for the defect's structures."]}}